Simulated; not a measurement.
{"formula": "BaAl(BO3)F2", "space_group": "P-62c", "property": "elastic stiffness", "method": {"name": "r²SCAN, from the stresses under strains of about 1% with the atoms relaxed, at 0 K", "program": "dft", "known_error": "In our tests of r²SCAN on semiconductors and insulators without moments, the bulk modulus was typically 6% from the measured one (167 crystals), and the shear modulus 4%, mostly too high (57)."}, "notes": ["The constants are the independent ones, in Voigt's notation, with x along a and y in the plane of a and b.", "The first three moduli are a polycrystal's, as Hill's means of Reuss's and Voigt's bounds, and they give the sound speeds and the Debye temperature. The hydrostatic bulk modulus is a single crystal's, in the limit of zero pressure. The minimum conductivity is Cahill's estimate of what vibrations alone would carry in the same solid fully disordered, at high temperature, and isn't the crystal's.", "An elastically stable crystal can still have unstable vibrations.", "The remaining notes are on the crystal's structure and ground state.", "The gap in r²SCAN is typically 20 to 30% too narrow, by our tests."], "structure": {"cell": {"a": 4.887, "c": 9.372}, "sites": [["Ba", "2a", 0, 0, 0], ["Al", "2c", "1/3", "2/3", 0.25], ["B", "2d", "2/3", "1/3", 0.25], ["O", "6h", 0.3829, 0.0555, 0.25], ["F", "4f", "1/3", "2/3", 0.0538]], "relaxed_in": "r²SCAN", "starting_structure": "a calculated one from the Materials Project"}, "values": {"bulk_modulus_GPa": 78.9, "shear_modulus_GPa": 43.0, "young_modulus_GPa": 109, "poisson_ratio": 0.27, "elastically_stable": true, "elastic_constants_GPa": {"C11": 165, "C12": 78.7, "C13": 41.0, "C33": 97.9, "C44": 42.4}, "density_g_per_cm3": 4.47, "hydrostatic_bulk_modulus_GPa": 74.4, "bulk_modulus_bounds_GPa": [74.4, 83.3], "shear_modulus_bounds_GPa": [42.5, 43.5], "universal_anisotropy_index": 0.23, "bulk_over_shear_modulus": 1.83, "young_moduli_along_x_y_z_GPa": [123, 123, 84.1], "linear_compressibilities_along_x_y_z_per_TPa": [2.77, 2.77, 7.89], "longitudinal_sound_speed_km_per_s": 5.52, "transverse_sound_speed_km_per_s": 3.1, "mean_sound_speed_km_per_s": 3.45, "debye_temperature_K": 447, "minimum_lattice_thermal_conductivity_W_per_m_K": 1.2}, "ground_state": {"method": "r²SCAN", "program": "dft", "energy_above_hull_meV_per_atom": 0, "magnetic_order": "none"}, "run_times": {"this_property": ["r²SCAN relaxation in a fixed cell for the elastic constants, 3 runs (16 atoms, 108 k-points): from 11 s (2 steps) to 21 s (5 steps) on 4 vCPUs (AMD EPYC), summing to 52 s.", "r²SCAN relaxation in a fixed cell for the elastic constants, 2 runs (16 atoms, 108 k-points, 5 steps): 16 to 18 s each on 16 vCPUs (AMD EPYC).", "Together these used 13 vCPU-minutes."]}}